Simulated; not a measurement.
{"reaction": "Zr(CH2SiMe3)Cl3 → ZrCl3 + CH2SiMe3", "what": "Loss of CH2SiMe3 from trichloro(trimethylsilylmethyl)zirconium as a radical, in the gas", "ligands": {"CH2SiMe3": "trimethylsilylmethyl"}, "about": "Each species is calculated as one uncharged molecule in vacuum, in its lowest form found, whatever its form in a real solid, liquid or vapour. Molecules are chosen to fill series, and some have never been made.", "series": ["Loss of CH2SiMe3 from M(CH2SiMe3)Cl3 as a radical, in the gas", "Loss of X from ZrCl3X as a radical, in the gas"], "method": {"program": "The DFT code, in Gaussian basis sets, with all electrons and scalar relativity (X2C).", "structures": "Shapes, conformers and spins were searched with the learned potential OrbMol-v2. The lowest few of each spin were then relaxed in PBE0-D3(BJ), which also gave the harmonic vibrations. That used x2c-TZVPPall on C and H, and the energies' basis on other atoms.", "energies": "Single points on those structures, each with a search for lower electronic states, in x2c-TZVPPall (quadruple zeta from K on) with added diffuse functions, and with no counterpoise correction. Open shells are unrestricted, and so is a singlet where that lowers it. Each species has the spin that is lowest in ωB97M-V, which is the main method. ωB97M(2) is a double hybrid. Its second-order term can fail badly for a partly filled d shell, above all in the first row.", "CCSD(T)": "On restricted Hartree–Fock orbitals, in x2c-TZVPPall, plus MP2's change on going to x2c-QZVPPall with added diffuse functions. Hf to Hg instead have cc-pwCVTZ-PP and cc-pwCVQZ-PP, with core potentials. The valence is correlated, with any shells just under it, and the rest is frozen. It isn't extrapolated to a complete basis.", "thermal_terms": "An ideal gas at 1 bar, of rigid rotors with PBE0-D3(BJ)'s unscaled harmonic vibrations. The entropy of modes under about 100 cm⁻¹ is damped by Grimme's formula. Only one conformer counts, so entropies and free energies of floppy molecules are rough. All the methods share these terms, and the spin–orbit shift.", "charges_and_bond_orders": "Intrinsic charges and spin populations come from the DFT code's own form of intrinsic atomic orbitals, and bond orders are Wiberg–Mayer indices in similar orbitals.", "spin_orbit_coupling": "Its shift is that of self-consistent two-component PBE0, in a triple-zeta basis with spin–orbit core potentials on heavy atoms. A light degenerate radical has its first-order lowering instead, and a free F, Cl or Br atom has its hydride's shift plus that lowering (an atom's from the DFT code's built-in PBE atom)."}, "check_against_measurements": "This reaction counts as unchecked, as the check had too few cases like it. On 30 measured transition metals' bond enthalpies (nearly all to F, Cl or methyl, and none of them to Zr or Hf), ωB97M-V is off by a mean of 18 kJ/mol (4.8%), and passes the marks that were set beforehand.", "check_of_the_search": "Of 139 random reactions that were searched again, with 2.5 times the effort and other random starts, 0 of 263 species and 2 of 32 saddles came out over 4 kJ/mol lower. The largest fall in a barrier was 41 kJ/mol (13%). The reaction enthalpies moved by a mean of 0.1 kJ/mol (0.04%). That leaves out 1 whose repeat hadn't ended.", "products_less_reactants": {"enthalpy_at_298_K_kJ_per_mol": {"ωB97M-V": 308.0, "PBE0-D3(BJ)": 305.0, "r²SCAN-D4": 293.6, "ωB97M(2)": 310.2, "CCSD(T)": 309.9}, "agreement": "The 5 values agree on its sign. They span 17 kJ/mol, or 5% of ωB97M-V's.", "its_parts_kJ_per_mol": {"ωB97M-V electronic energy": 315.3, "spin–orbit shift": -0.1, "PBE0-D3(BJ) zero-point energy": -8.4, "heating to 298 K": 1.2}, "PBE0-D3(BJ)_entropy_at_298_K_J_per_mol_K": 192, "ωB97M-V_Gibbs_energy_at_1_bar_kJ_per_mol": {"298 K": 251, "500 K": 210, "700 K": 171}, "D3(BJ)_dispersion's_part_of_PBE0's_value_kJ_per_mol": 22.3}, "the_broken_bond_in_PBE0-D3(BJ)": {"ligand": "CH2SiMe3", "distances_Å": {"Zr–C": 2.15}, "bond_order": 0.95, "relaxed_force_constant_N_per_m": 209, "ligand's_intrinsic_charge_e": -0.27, "ligand's_Bader_charge_e": -0.44, "electronic_energy_to_part_the_unrelaxed_fragments_kJ_per_mol": 365, "their_relaxation_afterwards_kJ_per_mol": {"the rest": -15, "the ligand": -38}}, "ceilings_on_the_rate": {"method": "A rough ceiling, as no path was searched: the equilibrium constant, times the rate at which the two products would rejoin if every collision of hard spheres 5 Å across did so, and at most kT/h. A barrier to rejoining, a change of spin or the need to line up makes the real rate lower, perhaps by powers of ten. It's the forward rate alone, in the high-pressure limit, so a small molecule at a reactor's pressure can be far slower, and a surface far faster. The rates aren't checked against measurements, and an error of 10 kJ/mol changes one 8-fold at 300 °C. The methods share their entropies, whose error can be tenfold too, and isn't in the spread.", "200 °C": {"log10_of_the_rate_per_s": {"ωB97M-V": -14.1, "PBE0-D3(BJ)": -13.8, "r²SCAN-D4": -12.5, "ωB97M(2)": -14.4, "CCSD(T)": -14.3}, "spread_across_methods_in_powers_of_ten": 1.8, "in_ωB97M-V": {"set_by": "the products' parting", "ΔH_kJ_per_mol": 306, "log10_of_the_prefactor_of_exp(−ΔH/RT)_per_s": 19.7}}, "300 °C": {"log10_of_the_rate_per_s": {"ωB97M-V": -8.2, "PBE0-D3(BJ)": -7.9, "r²SCAN-D4": -6.9, "ωB97M(2)": -8.4, "CCSD(T)": -8.4}, "spread_across_methods_in_powers_of_ten": 1.5, "in_ωB97M-V": {"set_by": "the products' parting", "ΔH_kJ_per_mol": 305, "log10_of_the_prefactor_of_exp(−ΔH/RT)_per_s": 19.6}}, "400 °C": {"log10_of_the_rate_per_s": {"ωB97M-V": -4.0, "PBE0-D3(BJ)": -3.8, "r²SCAN-D4": -2.9, "ωB97M(2)": -4.2, "CCSD(T)": -4.2}, "spread_across_methods_in_powers_of_ten": 1.3, "in_ωB97M-V": {"set_by": "the products' parting", "ΔH_kJ_per_mol": 304, "log10_of_the_prefactor_of_exp(−ΔH/RT)_per_s": 19.5}}}, "species": [{"species": "Zr(CH2SiMe3)Cl3", "name": "trichloro(trimethylsilylmethyl)zirconium", "formula": "C4H11Cl3SiZr", "spin": "singlet", "starts_relaxed": {"by the learned potential": 24, "by DFT, until clearly higher": 2}, "in_PBE0-D3(BJ)": {"bonds_to_the_centre": [{"ligand": "CH2SiMe3", "count": 1, "distances_Å": {"Zr–C": 2.15}, "bond_order": 0.95, "relaxed_force_constant_N_per_m": 209, "ligand's_intrinsic_charge_e": -0.27}, {"ligand": "Cl", "count": 3, "distances_Å": {"Zr–Cl": 2.334}, "bond_order": 1.02, "relaxed_force_constant_N_per_m": 230, "ligand's_intrinsic_charge_e": -0.35}], "angles_degrees": {"C–Zr–Cl": [106, 107], "Cl–Zr–Cl": [112, 114]}, "centre's_charge_e": {"intrinsic": 1.31, "Bader": 2.31}, "dipole_moment_D": 2.19, "highest_filled_level_eV": -7.96, "orbital_gap_eV": 5.83, "zero_point_energy_kJ_per_mol": 367.2, "entropy_at_298_K_J_per_mol_K": 538, "strongest_harmonic_infrared_bands_[cm⁻¹,km/mol]": [[414, 104], [864, 183], [892, 82], [915, 235], [1274, 77]], "atoms_Å": "Zr 0.000 0.000 0.000; C -2.950 -3.801 1.452; Si -2.584 -2.287 0.411; C -4.107 -1.209 0.293; C -2.050 -2.838 -1.301; C -1.202 -1.295 1.225; H -2.072 -4.446 1.531; H -3.252 -3.519 2.463; H -3.759 -4.390 1.011; H -3.914 -0.309 -0.294; H -4.448 -0.901 1.284; H -4.925 -1.752 -0.186; H -1.897 -1.992 -1.976; H -1.123 -3.414 -1.268; H -2.820 -3.472 -1.747; H -1.614 -0.701 2.052; H -0.465 -1.990 1.658; Cl 1.509 -1.391 -1.112; Cl -1.462 1.124 -1.433; Cl 1.064 1.466 1.470"}}, {"species": "ZrCl3", "name": "zirconium trichloride", "formula": "Cl3Zr", "spin": "doublet", "⟨S²⟩_in_ωB97M-V": 0.751, "starts_relaxed": {"by the learned potential": 16, "by DFT, until clearly higher": 5}, "in_PBE0-D3(BJ)": {"bonds_to_the_centre": [{"ligand": "Cl", "count": 3, "distances_Å": {"Zr–Cl": 2.327}, "bond_order": 1.03, "relaxed_force_constant_N_per_m": 235, "ligand's_intrinsic_charge_e": -0.36}], "angles_degrees": {"Cl–Zr–Cl": [120]}, "centre's_charge_e": {"intrinsic": 1.07, "Bader": 1.92}, "centre's_intrinsic_spin_population": 1.05, "dipole_moment_D": 0.0, "highest_filled_level_eV": -6.25, "orbital_gap_eV": 3.61, "zero_point_energy_kJ_per_mol": 8.6, "entropy_at_298_K_J_per_mol_K": 342, "strongest_harmonic_infrared_bands_[cm⁻¹,km/mol]": [[423, 245]], "atoms_Å": "Zr 0.000 0.000 0.000; Cl 0.529 -2.262 0.126; Cl -2.108 0.664 -0.728; Cl 1.581 1.598 0.600"}}, {"species": "CH2SiMe3", "name": "trimethylsilylmethyl radical", "formula": "C4H11Si", "smiles": "[CH2][Si](C)(C)C", "spin": "doublet", "⟨S²⟩_in_ωB97M-V": 0.753}], "run_times": ["search over shapes, conformers and spins, with the learned potential OrbMol-v2, 3 runs (4 to 20 atoms): 11 to 144 s each on 4 vCPUs (AMD EPYC).", "PBE0-D3(BJ) relaxations and vibrations, in the DFT code (20 atoms): 392 s on 8 vCPUs (AMD EPYC).", "single points in four functionals, with PBE0's charges and bond orders, in the DFT code (20 atoms): 221 s on 8 vCPUs (AMD EPYC).", "PBE0-D3(BJ) relaxations and vibrations, in the DFT code, 2 runs (4 to 16 atoms): 125 to 356 s each on 4 vCPUs (AMD EPYC).", "single points in four functionals, with PBE0's charges and bond orders, in the DFT code, 2 runs (4 to 16 atoms): 59 to 114 s each on 4 vCPUs (AMD EPYC).", "PBE0 single points without and with spin–orbit coupling, in the DFT code (20 atoms): 39 s on 8 vCPUs (AMD EPYC).", "CCSD(T) in a triple-zeta basis, and MP2 in a quadruple-zeta one, in the DFT code (20 atoms): 478 s on 32 vCPUs (AMD EPYC).", "PBE0 single points without and with spin–orbit coupling, in the DFT code, 2 runs (4 to 16 atoms): 27 to 94 s each on 4 vCPUs (AMD EPYC).", "CCSD(T) in a triple-zeta basis, and MP2 in a quadruple-zeta one, in the DFT code (4 atoms): 82 s on 8 vCPUs (AMD EPYC).", "CCSD(T) in a triple-zeta basis, and MP2 in a quadruple-zeta one, in the DFT code (16 atoms): 222 s on 16 vCPUs (AMD EPYC).", "PBE0-D3(BJ) single points of the two unrelaxed fragments, in the DFT code (4 atoms): 12 s on 8 vCPUs (AMD EPYC)."]}